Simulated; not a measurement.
{"material": "Cd₀.₅₆₂₅Mg₀.₄₃₇₅Te/InSb on InSb(110)", "family": "junctions between semiconductors of different families", "design": {"substrate": "InSb", "face": "110", "first": "Cd0.5625Mg0.4375Te", "second": "InSb"}, "junction": "Cd₀.₅₆₂₅Mg₀.₄₃₇₅Te/InSb on InSb(110)", "substrate": "InSb", "face": "110", "method": "VASP. Each layer is strained to the substrate's lattice and relaxed in r²SCAN+rVV10. Its band edges are HSE06's, plus the shift that spin–orbit coupling gives the valence edge in r²SCAN. A superlattice of the two, relaxed in r²SCAN, lines them up. An alloy's conduction edge is the centre of its lowest unfolded valley. Its valence edge comes from the centre of its cell's three top levels, split again by the standard three-band formula, with its parents' calculated splitting under this strain and the cell's own strength of spin–orbit coupling.", "check_against_measurements": {"summary": "Against 14 measured junctions between families, the barrier for holes missed by 0.38 eV on average and by up to 0.75. Ten have germanium or its tin alloy as one side, six of them from one laboratory, and all ten steps came out too large in size. Only two join a III–V to a II–VI, and both came out about 0.2 eV too small. The other two, with silicon and copper chloride, came out 0.6 eV too small, and silicon-rich layers were left out of these rules after that was seen. Ten were measured on (001), where the offset depends on the interface's make-up, and all were calculated on (110). Barriers for electrons missed by 0.34 on average, their changes were no better than predicting none, and the gaps weren't scored.", "properties": {"barrier for holes": {"bar": "missed, with values 0.38 eV off on average against a bar of 0.34, though its error in a change is 0.17 where predicting no change has 0.49", "least_change_taken_as_resolved": "0.65 eV"}}, "failed": {"barrier for electrons": "an error in a change of 0.34 eV, against a bar of 0.17 and 0.33 for predicting no change"}}, "limits": "The atoms are at rest and the interfaces abrupt. Each layer is taken as coherent and uniform, whether or not it could be grown so. This method's gaps are mostly too small, by up to about 0.3 eV in cubic III–V compounds, 0.5 in cubic II–VI ones and 0.9 in ZnO, so it can close a narrow gap that is really open. Real interfaces between families mix and dope each other, which is left out. Against the centre of the top levels in cells of 256 atoms, in r²SCAN without spin–orbit coupling, an alloy's valence edge was mostly within 0.04 eV, but up to 0.12 too low in alloys of very unlike anions, whose highest, partly localised level lay up to 0.18 above it. The small cell also mixes the valleys, so the conduction edge can lie 0.3 eV above the cell's lowest level, and is then uncertain by about 0.1.", "definition": "A barrier is the step in energy that a carrier meets in passing from the first layer into the second, as the mean of the superlattice's two interfaces. For electrons it is the second layer's conduction edge less the first's, and for holes the first layer's valence edge less the second's.", "barriers_eV": {"HSE06": {"electrons": -0.803, "holes": -1.058}, "HSE06 with spin–orbit coupling": {"electrons": -0.803, "holes": -1.049}}, "alignment_as_calculated": "of type I, with both carriers in the second layer", "first_layer": {"material": "Cd0.5625Mg0.4375Te", "cell": "one special quasirandom structure of 32 atoms", "unstrained_a_by_Vegards_law_A": 6.495, "mean_strain_in_plane_percent": 0.49, "strain_along_growth_axis_percent": -0.52, "mean_tensile_stress_in_plane_GPa": 0.3, "mean_bond_lengths_A": {"Cd–Te": 2.833, "Mg–Te": 2.796}, "band_gap_eV": {"HSE06": 2.168, "HSE06 with spin–orbit coupling": 1.929}, "HSE06_valleys_above_conduction_edge_eV": {"Γ": [0.0], "L": [0.88, 0.88, 0.93, 0.93], "X": [1.19, 1.19, 1.18], "Δ": [1.28, 1.28, 1.28]}, "splitting_of_top_two_valence_bands_from_its_parents_under_this_strain_eV": 0.033, "small_cells_own_highest_level_above_the_valence_edge_eV": 0.012, "structure_before_relaxing": {"cell_A": [[9.231, 0.0, 0.0], [0.0, 13.054, 0.0], [0.0, 0.0, 9.158]], "symbols": ["Cd", "Te", "Cd", "Te", "Cd", "Te", "Mg", "Te", "Cd", "Te", "Cd", "Te", "Cd", "Te", "Cd", "Te", "Cd", "Te", "Mg", "Te", "Mg", "Te", "Mg", "Te", "Mg", "Te", "Cd", "Te", "Mg", "Te", "Mg", "Te"], "positions_A": [[0.0, 0.0, 1.145], [0.0, 1.632, 3.434], [2.308, 3.264, 3.434], [2.308, 4.895, 1.145], [0.0, 0.0, 5.724], [0.0, 1.632, 8.013], [2.308, 3.264, 8.013], [2.308, 4.895, 5.724], [0.0, 6.527, 1.145], [0.0, 8.159, 3.434], [2.308, 9.79, 3.434], [2.308, 11.422, 1.145], [0.0, 6.527, 5.724], [0.0, 8.159, 8.013], [2.308, 9.79, 8.013], [2.308, 11.422, 5.724], [4.615, 0.0, 1.145], [4.615, 1.632, 3.434], [6.923, 3.264, 3.434], [6.923, 4.895, 1.145], [4.615, 0.0, 5.724], [4.615, 1.632, 8.013], [6.923, 3.264, 8.013], [6.923, 4.895, 5.724], [4.615, 6.527, 1.145], [4.615, 8.159, 3.434], [6.923, 9.79, 3.434], [6.923, 11.422, 1.145], [4.615, 6.527, 5.724], [4.615, 8.159, 8.013], [6.923, 9.79, 8.013], [6.923, 11.422, 5.724]]}, "structure_after_relaxing": {"cell_A": [[9.231, 0.0, 0.0], [0.0, 13.054, 0.0], [0.0, 0.0, 9.137]], "symbols": ["Cd", "Te", "Cd", "Te", "Cd", "Te", "Mg", "Te", "Cd", "Te", "Cd", "Te", "Cd", "Te", "Cd", "Te", "Cd", "Te", "Mg", "Te", "Mg", "Te", "Mg", "Te", "Mg", "Te", "Cd", "Te", "Mg", "Te", "Mg", "Te"], "positions_A": [[-0.0, 0.007, 1.137], [-0.017, 1.665, 3.429], [2.321, 3.268, 3.429], [2.332, 4.902, 1.114], [-0.008, -0.003, 5.718], [-0.002, 1.688, 7.994], [2.31, 3.255, 7.995], [2.33, 4.907, 5.742], [-0.014, 6.497, 1.137], [-0.005, 8.158, 3.428], [2.316, 9.779, 3.43], [2.315, 11.434, 1.138], [-0.014, 6.5, 5.718], [-0.02, 8.18, 7.996], [2.328, 9.765, 7.99], [2.329, 11.448, 5.713], [4.624, 0.02, 1.129], [4.645, 1.636, 3.453], [6.921, 3.264, 3.428], [6.887, 4.873, 1.143], [4.616, -0.003, 5.714], [4.614, 1.665, 7.959], [6.918, 3.261, 7.995], [6.888, 4.877, 5.712], [4.616, 6.52, 1.139], [4.615, 8.119, 3.426], [6.911, 9.79, 3.433], [6.924, 11.415, 1.116], [4.616, 6.521, 5.714], [4.654, 8.138, 7.996], [6.922, 9.781, 7.993], [6.895, 11.43, 5.741]]}}, "second_layer": {"material": "InSb", "cell": "four atoms", "unstrained_a_by_Vegards_law_A": 6.527, "mean_strain_in_plane_percent": 0.0, "strain_along_growth_axis_percent": 0.0, "mean_tensile_stress_in_plane_GPa": 0.0, "mean_bond_lengths_A": {"In–Sb": 2.826}, "band_gap_eV": {"HSE06": 0.308, "HSE06 with spin–orbit coupling": 0.077}, "HSE06_valleys_above_conduction_edge_eV": {"Γ": [-0.0], "L": [0.74, 0.74, 0.74, 0.74], "Δ": [1.42, 1.42, 1.42], "X": [1.55, 1.55, 1.55]}, "r2SCAN_splitting_of_top_two_valence_bands_eV": 0.0, "structure_before_relaxing": {"cell_A": [[4.615, 0.0, 0.0], [0.0, 6.527, 0.0], [0.0, 0.0, 4.615]], "symbols": ["In", "Sb", "In", "Sb"], "positions_A": [[0.0, 0.0, 1.154], [0.0, 1.632, 3.461], [2.308, 3.264, 3.461], [2.308, 4.895, 1.154]]}, "structure_after_relaxing": {"cell_A": [[4.615, 0.0, 0.0], [0.0, 6.527, 0.0], [0.0, 0.0, 4.615]], "symbols": ["In", "Sb", "In", "Sb"], "positions_A": [[0.0, 0.0, 1.154], [0.0, 1.632, 3.461], [2.308, 3.264, 3.461], [2.308, 4.895, 1.154]]}}, "superlattice_before_relaxing": {"cell_A": [[9.231, 0.0, 0.0], [0.0, 13.054, 0.0], [0.0, 0.0, 36.736]], "symbols": ["Cd", "Te", "Cd", "Te", "Cd", "Te", "Mg", "Te", "Cd", "Te", "Cd", "Te", "Cd", "Te", "Cd", "Te", "Cd", "Te", "Mg", "Te", "Mg", "Te", "Mg", "Te", "Mg", "Te", "Cd", "Te", "Mg", "Te", "Mg", "Te", "Cd", "Te", "Cd", "Te", "Cd", "Te", "Mg", "Te", "Cd", "Te", "Cd", "Te", "Cd", "Te", "Cd", "Te", "Cd", "Te", "Mg", "Te", "Mg", "Te", "Mg", "Te", "Mg", "Te", "Cd", "Te", "Mg", "Te", "Mg", "Te", "In", "Sb", "In", "Sb", "In", "Sb", "In", "Sb", "In", "Sb", "In", "Sb", "In", "Sb", "In", "Sb", "In", "Sb", "In", "Sb", "In", "Sb", "In", "Sb", "In", "Sb", "In", "Sb", "In", "Sb", "In", "Sb", "In", "Sb", "In", "Sb", "In", "Sb", "In", "Sb", "In", "Sb", "In", "Sb", "In", "Sb", "In", "Sb", "In", "Sb", "In", "Sb", "In", "Sb", "In", "Sb", "In", "Sb", "In", "Sb", "In", "Sb", "In", "Sb"], "positions_A": [[9.23, 0.007, 1.137], [9.213, 1.665, 3.429], [2.321, 3.268, 3.429], [2.332, 4.902, 1.114], [9.223, 13.051, 5.718], [9.229, 1.688, 7.994], [2.31, 3.255, 7.995], [2.33, 4.907, 5.742], [9.217, 6.497, 1.137], [9.226, 8.158, 3.428], [2.316, 9.779, 3.43], [2.315, 11.434, 1.138], [9.216, 6.5, 5.718], [9.211, 8.18, 7.996], [2.328, 9.765, 7.99], [2.329, 11.448, 5.713], [4.624, 0.02, 1.129], [4.645, 1.636, 3.453], [6.921, 3.264, 3.428], [6.887, 4.873, 1.143], [4.616, 13.051, 5.714], [4.614, 1.665, 7.959], [6.918, 3.261, 7.995], [6.888, 4.877, 5.712], [4.616, 6.52, 1.139], [4.615, 8.119, 3.426], [6.911, 9.79, 3.433], [6.924, 11.415, 1.116], [4.616, 6.521, 5.714], [4.654, 8.138, 7.996], [6.922, 9.781, 7.993], [6.895, 11.43, 5.741], [9.23, 0.007, 10.274], [9.213, 1.665, 12.567], [2.321, 3.268, 12.566], [2.332, 4.902, 10.251], [9.223, 13.051, 14.855], [9.229, 1.688, 17.132], [2.31, 3.255, 17.132], [2.33, 4.907, 14.879], [9.217, 6.497, 10.274], [9.226, 8.158, 12.565], [2.316, 9.779, 12.567], [2.315, 11.434, 10.276], [9.216, 6.5, 14.856], [9.211, 8.18, 17.134], [2.328, 9.765, 17.128], [2.329, 11.448, 14.85], [4.624, 0.02, 10.267], [4.645, 1.636, 12.59], [6.921, 3.264, 12.566], [6.887, 4.873, 10.28], [4.616, 13.051, 14.852], [4.614, 1.665, 17.096], [6.918, 3.261, 17.133], [6.888, 4.877, 14.849], [4.616, 6.52, 10.276], [4.615, 8.119, 12.564], [6.911, 9.79, 12.57], [6.924, 11.415, 10.253], [4.616, 6.521, 14.852], [4.654, 8.138, 17.133], [6.922, 9.781, 17.13], [6.895, 11.43, 14.879], [0.0, 0.0, 19.429], [0.0, 1.632, 21.736], [2.308, 3.264, 21.736], [2.308, 4.895, 19.429], [0.0, 0.0, 24.044], [0.0, 1.632, 26.352], [2.308, 3.264, 26.352], [2.308, 4.895, 24.044], [0.0, 0.0, 28.659], [0.0, 1.632, 30.967], [2.308, 3.264, 30.967], [2.308, 4.895, 28.659], [0.0, 0.0, 33.275], [0.0, 1.632, 35.582], [2.308, 3.264, 35.582], [2.308, 4.895, 33.275], [0.0, 6.527, 19.429], [0.0, 8.159, 21.736], [2.308, 9.79, 21.736], [2.308, 11.422, 19.429], [0.0, 6.527, 24.044], [0.0, 8.159, 26.352], [2.308, 9.79, 26.352], [2.308, 11.422, 24.044], [0.0, 6.527, 28.659], [0.0, 8.159, 30.967], [2.308, 9.79, 30.967], [2.308, 11.422, 28.659], [0.0, 6.527, 33.275], [0.0, 8.159, 35.582], [2.308, 9.79, 35.582], [2.308, 11.422, 33.275], [4.615, 0.0, 19.429], [4.615, 1.632, 21.736], [6.923, 3.264, 21.736], [6.923, 4.895, 19.429], [4.615, 0.0, 24.044], [4.615, 1.632, 26.352], [6.923, 3.264, 26.352], [6.923, 4.895, 24.044], [4.615, 0.0, 28.659], [4.615, 1.632, 30.967], [6.923, 3.264, 30.967], [6.923, 4.895, 28.659], [4.615, 0.0, 33.275], [4.615, 1.632, 35.582], [6.923, 3.264, 35.582], [6.923, 4.895, 33.275], [4.615, 6.527, 19.429], [4.615, 8.159, 21.736], [6.923, 9.79, 21.736], [6.923, 11.422, 19.429], [4.615, 6.527, 24.044], [4.615, 8.159, 26.352], [6.923, 9.79, 26.352], [6.923, 11.422, 24.044], [4.615, 6.527, 28.659], [4.615, 8.159, 30.967], [6.923, 9.79, 30.967], [6.923, 11.422, 28.659], [4.615, 6.527, 33.275], [4.615, 8.159, 35.582], [6.923, 9.79, 35.582], [6.923, 11.422, 33.275]]}, "superlattice_after_relaxing": {"cell_A": [[9.231, 0.0, 0.0], [0.0, 13.054, 0.0], [0.0, 0.0, 36.736]], "symbols": ["Cd", "Te", "Cd", "Te", "Cd", "Te", "Mg", "Te", "Cd", "Te", "Cd", "Te", "Cd", "Te", "Cd", "Te", "Cd", "Te", "Mg", "Te", "Mg", "Te", "Mg", "Te", "Mg", "Te", "Cd", "Te", "Mg", "Te", "Mg", "Te", "Cd", "Te", "Cd", "Te", "Cd", "Te", "Mg", "Te", "Cd", "Te", "Cd", "Te", "Cd", "Te", "Cd", "Te", "Cd", "Te", "Mg", "Te", "Mg", "Te", "Mg", "Te", "Mg", "Te", "Cd", "Te", "Mg", "Te", "Mg", "Te", "In", "Sb", "In", "Sb", "In", "Sb", "In", "Sb", "In", "Sb", "In", "Sb", "In", "Sb", "In", "Sb", "In", "Sb", "In", "Sb", "In", "Sb", "In", "Sb", "In", "Sb", "In", "Sb", "In", "Sb", "In", "Sb", "In", "Sb", "In", "Sb", "In", "Sb", "In", "Sb", "In", "Sb", "In", "Sb", "In", "Sb", "In", "Sb", "In", "Sb", "In", "Sb", "In", "Sb", "In", "Sb", "In", "Sb", "In", "Sb", "In", "Sb", "In", "Sb"], "positions_A": [[9.231, -0.008, 1.085], [9.204, 1.58, 3.444], [2.32, 3.166, 3.451], [2.324, 4.85, 1.151], [9.22, 12.981, 5.738], [9.225, 1.632, 8.007], [2.313, 3.184, 8.0], [2.338, 4.831, 5.751], [9.221, 6.512, 1.075], [9.228, 8.071, 3.451], [2.316, 9.689, 3.438], [2.311, 11.368, 1.146], [9.219, 6.421, 5.743], [9.2, 8.118, 8.009], [2.323, 9.701, 7.986], [2.336, 11.385, 5.707], [4.617, 0.002, 1.094], [4.652, 1.553, 3.48], [6.921, 3.175, 3.443], [6.905, 4.827, 1.175], [4.62, 12.987, 5.738], [4.614, 1.6, 7.974], [6.911, 3.196, 7.995], [6.886, 4.801, 5.712], [4.623, 6.462, 1.161], [4.615, 8.027, 3.465], [6.912, 9.695, 3.449], [6.921, 11.363, 1.15], [4.621, 6.441, 5.749], [4.651, 8.069, 8.011], [6.911, 9.711, 7.991], [6.889, 11.36, 5.747], [9.224, -0.057, 10.283], [9.204, 1.603, 12.579], [2.323, 3.195, 12.553], [2.339, 4.836, 10.245], [9.226, 12.964, 14.854], [9.227, 1.611, 17.146], [2.316, 3.193, 17.133], [2.338, 4.822, 14.874], [9.218, 6.43, 10.284], [9.227, 8.081, 12.586], [2.32, 9.703, 12.562], [2.311, 11.367, 10.276], [9.221, 6.412, 14.872], [9.219, 8.121, 17.146], [2.322, 9.78, 17.2], [2.336, 11.374, 14.84], [4.623, -0.048, 10.281], [4.653, 1.568, 12.609], [6.917, 3.204, 12.548], [6.883, 4.808, 10.272], [4.618, 12.971, 14.854], [4.617, 1.58, 17.115], [6.913, 3.204, 17.119], [6.886, 4.797, 14.831], [4.62, 6.452, 10.281], [4.615, 8.033, 12.577], [6.906, 9.712, 12.557], [6.921, 11.342, 10.247], [4.618, 6.43, 14.857], [4.635, 8.092, 17.11], [6.918, 9.722, 17.124], [6.89, 11.352, 14.864], [-0.02, -0.014, 19.54], [0.001, 1.738, 21.743], [2.309, 3.38, 21.71], [2.309, 4.9, 19.344], [0.001, 0.083, 24.034], [0.001, 1.715, 26.343], [2.309, 3.346, 26.346], [2.308, 4.979, 24.039], [-0.0, 0.082, 28.649], [-0.0, 1.714, 30.956], [2.308, 3.347, 30.966], [2.308, 4.977, 28.656], [-0.0, 0.097, 33.271], [0.0, 1.67, 35.605], [2.309, 3.266, 35.478], [2.311, 5.002, 33.26], [-0.001, 6.493, 19.534], [-0.004, 8.255, 21.732], [2.308, 9.884, 21.734], [2.309, 11.467, 19.408], [0.0, 6.613, 24.032], [0.0, 8.241, 26.342], [2.309, 9.87, 26.355], [2.309, 11.503, 24.049], [-0.0, 6.607, 28.647], [-0.0, 8.244, 30.95], [2.308, 9.875, 30.968], [2.308, 11.506, 28.66], [0.0, 6.63, 33.266], [-0.001, 8.196, 35.602], [2.328, 9.77, 35.488], [2.308, 11.514, 33.274], [4.638, -0.013, 19.538], [4.618, 1.741, 21.738], [6.926, 3.379, 21.715], [6.924, 4.892, 19.345], [4.616, 0.084, 24.029], [4.616, 1.714, 26.339], [6.923, 3.345, 26.349], [6.924, 4.98, 24.042], [4.616, 0.082, 28.646], [4.615, 1.714, 30.953], [6.922, 3.347, 30.971], [6.923, 4.976, 28.659], [4.614, 0.096, 33.266], [4.614, 1.664, 35.603], [6.92, 3.265, 35.482], [6.919, 5.003, 33.266], [4.619, 6.493, 19.529], [4.621, 8.256, 21.727], [6.925, 9.903, 21.713], [6.924, 11.42, 19.342], [4.617, 6.613, 24.029], [4.616, 8.239, 26.344], [6.923, 9.871, 26.348], [6.923, 11.504, 24.04], [4.616, 6.609, 28.654], [4.615, 8.243, 30.961], [6.922, 9.876, 30.967], [6.923, 11.505, 28.656], [4.615, 6.647, 33.292], [4.615, 8.149, 35.67], [6.901, 9.77, 35.486], [6.921, 11.516, 33.273]]}, "run_times": ["r²SCAN+rVV10 relaxation of a strained layer in VASP, 2 runs (4 to 32 atoms): 134 to 3,239 s each on 16 vCPUs (AMD EPYC).", "r²SCAN and HSE06 levels of a strained layer in VASP, 2 runs (4 to 32 atoms): 279 to 2,092 s each on 16 vCPUs (AMD EPYC).", "r²SCAN levels of a strained layer, without and with spin–orbit coupling, in VASP, 2 runs (4 to 32 atoms): 91 to 900 s each on 16 vCPUs (AMD EPYC, Intel Xeon).", "r²SCAN relaxation of the superlattice in VASP (128 atoms): 6,113 s on 60 vCPUs (AMD EPYC)."]}